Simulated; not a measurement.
{"formula": "BaCaTe2", "space_group": "Pmmn", "property": "refractive index and optical absorption", "method": {"name": "r²SCAN+rVV10 by independent particles, moved to HSE06's gap, without excitons, local fields, phonons or spin–orbit coupling", "program": "dft", "known_error": "In our tests on 54 crystals with direct gaps over 1.2 eV, it missed the refractive index measured below the gap by 3% on average, while Abbe numbers were about a quarter too high, and absorption near the edge was often only half the measured."}, "notes": ["If p, d or f levels of Te form a band edge, spin–orbit coupling mixes them, which can brighten a weak or forbidden transition, though not one that parity forbids, and can shrink the spread between polarisations.", "The onsets share the error of HSE06's gap. In our tests on 150 semiconductors to which it gave 1 to 4 eV, HSE06 missed the measured gap by 0.3 eV on average, and was up to about 1 eV too narrow in ionic ones.", "The remaining notes are on the crystal's structure and ground state.", "The gap in r²SCAN+rVV10 is typically 20 to 30% too narrow, by our tests.", "With spin–orbit coupling a gap in r²SCAN+rVV10 is usually too narrow, so it needn't be nearer the real one than the gap without."], "caution": "Some of these results are doubtful; see the notes after them.", "values": {"refractive_index_at_long_wavelengths": 2.39, "electronic_permittivity": 5.72, "refractive_index_at_589_nm": 2.6, "refractive_index_at_589_nm_by_polarisation": {"along a": 2.59, "along b": 2.58, "along c": 2.62}, "birefringence_at_long_wavelengths": 0.017, "birefringence_at_589_nm": 0.036, "abbe_number": null, "onset_of_direct_absorption_at_1_per_μm_eV": 2.79, "onset_above_band_gap_eV": 0.58, "onset_of_direct_absorption_at_10_per_μm_eV": 3.03, "direct_absorption_at_589_nm_per_μm": 0, "efficiency_of_an_ideal_solar_cell_0.5_μm_thick_by_direct_absorption_percent": 5.6}, "structure": {"origin_choice": 2, "cell": {"a": 4.689, "b": 6.768, "c": 9.477}, "sites": [["Ba", "2a", 0.25, 0.25, 0.1304], ["Ca", "2a", 0.25, 0.25, 0.6202], ["Te", "2b", 0.25, 0.75, 0.1448], ["Te", "2b", 0.25, 0.75, 0.6054]], "relaxed_in": "r²SCAN+rVV10", "starting_structure": "a calculated one from the Alexandria database"}, "ground_state": {"method": "r²SCAN+rVV10", "program": "dft", "energy_above_hull_meV_per_atom": 39, "magnetic_order": "none"}, "notes_on_the_results": {"notes": ["Every transition is moved up by 0.38 eV, which makes the least direct gap 2.21 eV, as in HSE06. That is also its band gap.", "The transition across r²SCAN+rVV10's least direct gap, at Γ, is forbidden or nearly so: its Kane energy 2|p|²/m is under 0.01 eV. The first transition at that point whose mean Kane energy is 1 eV or more lies 0.64 eV higher.", "Direct absorption that is under 1 per μm, but can still matter in a thick piece, begins at the least direct gap of 2.21 eV.", "Some polarisation reaches 1 per μm at 2.77 eV, and at 2.95 eV all of them do, a spread of 0.18 eV. By axis, it is first reached at 2.77 eV along a, 2.95 eV along b and 2.78 eV along c.", "Up to 9 eV, the mean ε₂, smoothed by 0.1 eV, has a peak of 9.1 at 5.6 eV.", "The mean index rises by 0.2155 from 656 to 486 nm, for an Abbe number of 7.4, which doesn't count, since the crystal absorbs at or near those wavelengths.", "Sunlight (AM1.5G) offers 10.4 mA/cm² above the band gap of 2.21 eV, of which a film 500 nm thick on a mirror, with no reflection at its front, absorbs 3.3. With only the radiative loss of a perfect absorber with that gap, a film's efficiency would be 5.6%.", "Spin–orbit coupling, which is left out, narrows the least direct gap by 0.29 eV, and may move the onsets by as much. The absorption at 589 nm could then be much stronger.", "The remaining notes are on the crystal's structure and ground state.", "Another structure of this formula, one from Alexandria in space group R-3m, lies 13 meV per atom below the crystal."]}, "run_times": {"this_property": ["HSE06 single point (8 atoms, 32 k-points): 12 s on 16 vCPUs (AMD EPYC).", "r²SCAN+rVV10 single point with independent-particle optics (8 atoms, 48 k-points, 12-point k-mesh for the optics, 123 bands, k·p interpolation between the k-points): 67 s on 4 vCPUs (AMD EPYC).", "r²SCAN+rVV10 single point with independent-particle optics (8 atoms, 48 k-points, 1 k-point for the optics, 38 empty bands): 21 s on 4 vCPUs (AMD EPYC).", "Together these used 9.1 vCPU-minutes."]}}